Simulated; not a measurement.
{"formula": "BiMg2O2(PO4)", "space_group": "Cmcm", "property": "point defect", "of": {"defect": "Bi vacancy"}, "method": {"name": "r²SCAN supercell at one k-point, searched from several starting structures in PBEsol, corrected for its size, and set against HSE06's band edges", "program": "VASP 6.6.1, with our DFT code for the band edges and the permittivity, and pydefect 0.10.1 for the correction"}, "notes": ["Charges from +3 to −3 were calculated, in a supercell of 120 atoms whose images lie 10.6 Å apart. There, at one mean-value k-point, away from Γ, VASP relaxed 49 defect structures with PBEsol, and then, with r²SCAN, the best at each charge that the defect held. A relaxation stops, often at its first step in the second functional, once it is predicted to gain under 4 meV more in the first or 8 meV in the second, and that gain is counted. One that runs out of steps may have up to 50 meV left. The size correction (after Kumagai and Oba) uses a static permittivity of 7 to 22 by axis.", "The band edges are HSE06's, by our DFT code, 5.1 eV apart. Aligned by the mean electrostatic potential, HSE06's valence-band top lies 0.58 eV below r²SCAN's, and its conduction-band bottom 0.21 eV above r²SCAN's, whose gap is 4.28 eV with the supercell's settings. These values leave out spin–orbit coupling, which narrows the ground state's gap by 0.46 eV. Unless it is said below, a deep level stays put while those edges move, so its depth changes by that edge's shift.", "Each charge's spin was chosen at a k-point that splits degenerate levels, and in PBEsol unless another came close there, so a higher one may be the true one. Only the nearest neighbours are listed, so longer bonds may be left out.", "The remaining notes are on the crystal's structure and ground state.", "With spin–orbit coupling a gap in r²SCAN is usually too narrow, so it needn't be nearer the real one than the gap without."], "caution": "Some of these results are doubtful; see the notes after them.", "values": {"stable_charges": null, "transition_levels": null, "formation_energy_with_fermi_level_at_valence_band_top_eV": null, "formation_energy_with_fermi_level_in_mid_gap_eV": null}, "structure": {"cell": {"a": 7.802, "b": 11.939, "c": 5.285}, "sites": [["Bi", "4c", 0, 0.0969, 0.25], ["Mg", "8g", 0.1954, 0.4037, 0.25], ["P", "4c", 0, 0.698, 0.25], ["O", "8e", 0.1712, 0, 0], ["O", "8f", 0, 0.3764, 0.5079], ["O", "8g", 0.1622, 0.7691, 0.25]], "relaxed_in": "r²SCAN", "starting_structure": "a calculated one from the Materials Project"}, "ground_state": {"method": "r²SCAN", "program": "our DFT code", "energy_above_hull_meV_per_atom": 0, "magnetic_order": "none"}, "notes_on_the_results": {"notes": ["The defect's levels aren't settled, since at a charge of +3 the whole cell rearranged. Started from the same rearrangement, the perfect supercell gains nothing that matters in PBEsol, so the rearrangement is the defect's own, and reaches too far for this cell.", "The study goes on without counting those runs of the defect, so none of the numbers below is settled. As the Fermi level rises through the gap, the defect's charge goes from +3 to +2, then +1, then −2, then −3. (+3/+2) lies 0.36 eV above the valence-band top and 4.72 eV below the conduction-band bottom. (+2/+1) lies 0.87 eV above the valence-band top and 4.21 eV below the conduction-band bottom. (+1/−2) isn't settled: at a charge of −1, a further hole may well be held like the one before it, but this method can't show by how much. The charge of +1 may not be stable at all, since the state at a charge of −1 may lie lower. (−2/−3) lies 3.29 eV above the valence-band top and 1.79 eV below the conduction-band bottom: its hole traps itself on a single O (one with 1 Bi and 2 Mg neighbours). That comes from the closed shell's own orbital, counted from the band edge, which avoids the self-interaction that spreads such a carrier. This level moves with that edge, so HSE06's shift is no part of its depth.", "At a charge of −3, its 4 nearest O (at first 2.21 Å away) move about 0.25 Å outwards. At a charge of +1, with two unpaired electrons and 85% of the atoms' spin on two O, one O atom nearby moves 1.2 Å towards the site, and then has 1 O at 1.24 Å, while 2 other O atoms move 0.7 to 0.9 Å towards the site. At a charge of +2, with one unpaired electron and 90% of the atoms' spin on two O, one O atom nearby moves 1.7 Å towards the site, and then has 2 O at 1.28 to 1.50 Å, while one other O atom moves 1.7 Å towards the site. At a charge of +3, one O atom nearby moves 2.1 Å, into the empty site, and then has 2 O at 1.37 to 1.48 Å, while one other O atom moves 1.6 Å towards the site, and 4 atoms have between them formed 3 O–O bonds of 1.37 to 1.48 Å. At a charge of −2 the defect has the trapped hole. 70% of its orbital is on one O, with 17% in all on two more O nearby. The first O's 2 bonds to Mg, of 1.92 Å, lengthen by between 0.08 and 0.10 Å, and its bond to Bi, of 2.08 Å, lengthens by 0.16 Å. Farther out, three O at 4.13 to 5.91 Å move most, by 0.24 to 0.30 Å.", "Formation energy, not settled: 3.32 eV with the Fermi level in mid-gap (3.07 eV at the valence-band top and −3.54 eV at the conduction-band bottom), under the conditions of growth that favour the defect most, with a chemical potential, counted from the element at 0 K, of −1.77 eV for Bi, in equilibrium with O₂ gas at 1000 K and 1 bar, solid MgO from the Materials Project and solid Mg₃(PO₄)₂ from the Materials Project. Under the conditions that favour it least, it costs 1.77 eV more. Where the energy is below zero, the defect would form until it had moved the Fermi level.", "At a charge of −2 the defect can capture an electron from the conduction-band bottom, which frees 1.79 eV. Its luminescence isn't settled, since its levels aren't, so these numbers are only for information. The atoms then move, by 4.1 amu^½ Å in mass-weighted distance, and give 1.01 eV to phonons, so the emission peaks at 0.78 eV. Of that relaxation, 0.29 eV is the correction for the cell's size, mostly for the ions' polarisation beyond it. The motion and its forces are only those within the cell. By the forces that set off that motion, the phonons' mean energy is 57 meV, and so the Huang–Rhys factor is 18. That makes the band 0.56 eV wide at half its height in the cold, and 0.63 eV at 300 K. The two states' parabolas cross 0.15 eV up, which is the classical barrier to capture without light. Any error in HSE06's gap passes into these energies.", "At a charge of +3, +2, +1 and 0 at least one starting structure didn't settle, or rearranged the whole cell, and is left out. At a charge of −1 or above, the vacancy's holes can bond the anions around it in many ways. So further starting structures brought those anions together, or moved one towards the empty site. The most promising new structures, if any, were also relaxed in r²SCAN, and count where it finds them clearly lower. A still lower one isn't ruled out.", "These further numbers aren't settled. A state at a charge of −1 isn't counted, since this method can't put a further, loosely held hole on the same footing as the trapped first one. If it is counted, then by r²SCAN's own states, at +3, +2, +1, 0, −1, −2 and −3, without the trapped one, (+1/−1) lies 1.36 eV above the valence-band top, and (−1/−2) lies 2.01 eV above the valence-band top.", "Another form of this crystal is 1 meV per atom lower, so this one may be unstable to a distortion that this supercell can't hold.", "The remaining notes are on the crystal's structure and ground state.", "Without spin–orbit coupling, a wide gap in r²SCAN of an oxide of Bi is typically within about 10% of the measured edge of absorption."], "on_the_method": {"known_error": "This sort of defect wasn't checked systematically, but donors' levels deeper than 0.1 eV were 0.4 eV from measured ones on average, and anion vacancies' 0.6 eV; formation energies were 0.5 eV off for Schottky and Frenkel pairs, nearly all in halides, and a like calculation of neutral oxygen vacancies was 0.8 eV off."}}, "run_times": {"this_property": ["Our DFT code, r²SCAN single point (20 atoms, 48 k-points): 10 s on 4 vCPUs (AMD EPYC).", "Our DFT code, HSE06 single point with band energies (20 atoms, 36 k-points, bands at 3 k-points): 69 s on 16 vCPUs (AMD EPYC).", "Our DFT code, r²SCAN single point with band energies (20 atoms, 90 k-points, bands at 4 k-points): 14 s on 4 vCPUs (AMD EPYC).", "Our DFT code, r²SCAN DFPT Γ-point phonons, permittivity and Born charges with their ground state (20 atoms, 48 k-points, further k-points of its own for the field's response): 66 s on 16 vCPUs (Intel Xeon).", "pydefect, finite-size charge corrections, 51 runs: 2 to 13 s each on 4 vCPUs, summing to 3.1 min.", "Its runs, timed or not, include those on the perfect crystal, and any on an element, but not those behind its hull of competing phases."]}}